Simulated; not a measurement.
{"formula": "CdZnTe2", "space_group": "I-42d", "property": "point defect", "of": {"defect": "interstitial Cd"}, "method": {"name": "HSE06 supercell at one k-point, with the atoms held where r²SCAN+rVV10 left them after a search in PBEsol, and corrected for its size", "program": "VASP 6.6.1, with our DFT code for the band gap and the permittivities, and pydefect 0.10.1 for the correction", "known_error": "This sort of defect wasn't checked systematically, but donors' levels deeper than 0.1 eV were 0.3 eV from measured ones on average, and anion vacancies' 0.5 eV."}, "notes": ["Charges from +2 to 0 were calculated, in a supercell of 48 atoms whose images lie 11.8 Å apart. There, at one mean-value k-point, away from Γ, VASP relaxed seven defect structures with PBEsol, and then, with r²SCAN+rVV10, the best at each charge that the defect held. A relaxation stops, often at its first step in the second functional, once it is predicted to gain under 4 meV more in the first or 8 meV in the second, and that gain is counted. One that runs out of steps may have up to 50 meV left. The size correction (after Kumagai and Oba) uses a static permittivity of 10.4 to 10.6 by axis.", "Each charge's spin was chosen in PBEsol, at a k-point that splits degenerate levels, so a higher one may be the true one. Only its likeliest places were calculated, so a lower one may have been missed. Only the nearest neighbours are listed, so longer bonds may be left out.", "The remaining notes are on the crystal's structure and ground state.", "Only estimates put some other structures of this formula higher, so one may still be lower. They rest partly on a stored DFT result in VASP's r²SCAN+rVV10, shifted by a fit to the scale of our DFT code's r²SCAN+rVV10, and partly on a structure that a learned potential relaxed, and DFT didn't.", "The gap in r²SCAN+rVV10 is typically 20 to 30% too narrow, by our tests.", "With spin–orbit coupling a gap in r²SCAN+rVV10 is usually too narrow, so it needn't be nearer the real one than the gap without."], "caution": "Some of these results are doubtful; see the notes after them.", "structure": {"cell": {"a": 6.321, "c": 12.476}, "sites": [["Cd", "4a", 0, 0, 0], ["Zn", "4b", 0, 0, 0.5], ["Te", "8d", 0.2745, 0.25, 0.125]], "relaxed_in": "r²SCAN+rVV10", "starting_structure": "a calculated one from the Materials Project"}, "values": {"host_band_gap_eV": 1.88, "stable_charges": [2, 1, 0], "further_charges_may_be_stable": true, "transition_levels": [{"charges": "+2/+1", "above_valence_band_eV": 1.24, "below_conduction_band_eV": 0.63}, {"charges": "+1/0", "above_valence_band_eV": 1.54, "below_conduction_band_eV": 0.34}]}, "ground_state": {"method": "r²SCAN+rVV10", "program": "our DFT code", "energy_above_hull_meV_per_atom": 4, "magnetic_order": "none"}, "notes_on_the_results": {"notes": ["VASP then ran HSE06 on three of the defect's structures and on the perfect cell, with the atoms held. Those are the states that were stable in r²SCAN or might become so, and the hybrid hasn't tested any other charge. The valence-band top is the perfect cell's highest level, moved by r²SCAN's step from its k-point to the true top, and the gap of 1.9 eV is HSE06's by our DFT code. These values leave out spin–orbit coupling, which narrows the ground state's gap by 0.26 eV.", "As the Fermi level rises through the gap, the defect's charge goes from +2 to +1, then 0. (+2/+1) lies 1.24 eV above the valence-band top and 0.63 eV below the conduction-band bottom. (+1/0) lies 1.54 eV above the valence-band top and 0.34 eV below the conduction-band bottom. No negative state was found to be stable in the gap.", "Counting from the valence-band top, the study from r²SCAN+rVV10's energies, in the same gap, has (+2/+1) at 1.09 eV; (+1/0) at 1.43 eV.", "At a charge of +2, it has 4 Te at 2.83 Å, 3 Cd at 3.16 to 3.28 Å and 3 Zn at 3.24 to 3.35 Å. At a charge of +1, with one unpaired electron and 44% of the atoms' spin on one Cd, it has 2 Zn at 2.84 Å, 2 Cd at 2.90 Å and 6 Te at 3.11 to 3.33 Å. At a charge of 0, it has 2 Zn at 2.76 Å, 2 Cd at 2.82 Å and 5 Te at 3.18 to 3.26 Å.", "No run was made at a negative charge, since the search stops where PBEsol shows no level of the defect's own for more electrons, so such a state isn't ruled out."]}, "run_times": {"this_property": ["Our DFT code, r²SCAN single point, 2 runs (8 atoms): 7 s (36 k-points) and 10 s (147 k-points) on 4 vCPUs (AMD EPYC).", "Our DFT code, r²SCAN single point with band energies, 3 runs (8 atoms): from 8 s (36 k-points, bands at 3 k-points) to 14 s (36 k-points, bands at 39 k-points) on 4 vCPUs, summing to 34 s.", "Our DFT code, HSE06 single point (8 atoms, 75 k-points): 38 s on 16 vCPUs (AMD EPYC).", "Our DFT code, r²SCAN DFPT Γ-point phonons, permittivity and Born charges with their ground state (8 atoms, 5×5×5 k-mesh, 7×7×7 k-mesh for the density and further k-points of its own for the field's response): 1.8 min on 16 vCPUs (AMD EPYC).", "pydefect, finite-size charge corrections, 9 runs: 2 to 3 s each on 4 vCPUs, summing to 20 s.", "Its runs, timed or not, include those on the perfect crystal, and the semilocal search for the defect's structures."]}}